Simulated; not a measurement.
{"formula": "USbS4", "space_group": "P2/m", "property": "magnetic ground state among collinear orders", "method": {"name": "r²SCAN+rVV10", "program": "dft", "known_error": "On compounds of Ce, Yb and the actinides in our tests, it told rightly whether a magnet has a net moment or is an antiferromagnet in 29 of 41, and gave moments to 30 of 43 that have no magnetic order. Its competing phases and elements may have used any of our builds. Put on one zero, their energies agreed within 0.13 meV per atom in nine of ten, but about one magnetic run in fifty ended in another state."}, "notes": ["The moments are spins alone, and a site's is that within a sphere whose radius is about 0.4 of its atom's shortest bond.", "A label such as S1 counts that element's sites, in the structure's order.", "The values with spin–orbit coupling rest on a further run, with no atom moved and the spins started along c. All the others leave it out. A small change in an actinide's spin doesn't show that the coupling matters little.", "A partly filled 5f shell has several states in r²SCAN, and a calculation can end in one that is up to 0.1 eV per atom above the lowest, with another gap and another ranking of the magnetic orders.", "The moments on uranium are the spins alone, without the orbital moment, which opposes the spin and is usually as large or larger. The real moments on uranium, and their order, may be quite different, or they may vanish.", "r²SCAN puts the filled 5f levels of uranium too high and the empty ones too low, so the real gap may be much wider than r²SCAN's.", "With spin–orbit coupling a gap in r²SCAN+rVV10 is usually too narrow, so it needn't be nearer the real one than the gap without."], "caution": "Some of these results are doubtful; see the notes after them.", "values": {"magnetic_order": "antiferromagnetic", "kind_of_order_is_decided_in_this_method": true, "net_moment_μB_per_formula_unit": 0.0, "site_moments_μB": {"U": [1.22, -1.22], "S1": [0.06, -0.06]}, "with_spin_orbit": {"sizes_of_spin_moments_μB": {"U": 1.1}}, "without_it_on_the_same_k_points": {"sizes_of_spin_moments_μB": {"U": 1.22}}, "list_of_orders": [{"order": "the ground state's order (spins opposed in all of the U–U pairs at 3.97 Å, none at 5.77 Å and all at 6.85 Å)", "energy_meV_per_magnetic_atom": -7.1}, {"order": "spins opposed in all of the U–U pairs at 3.97 Å, all at 5.77 Å and all at 6.85 Å", "energy_meV_per_magnetic_atom": -6.2}, {"order": "spins opposed in all of the U–U pairs at 3.97 Å, all at 5.77 Å and none at 6.85 Å", "energy_meV_per_magnetic_atom": -6.1}, {"order": "spins opposed in all of the U–U pairs at 3.97 Å, none at 5.77 Å and none at 6.85 Å", "energy_meV_per_magnetic_atom": -5.5}, {"order": "parallel spins", "energy_meV_per_magnetic_atom": 0}]}, "structure": {"cell": {"a": 5.767, "b": 3.973, "c": 6.85, "beta": 90.55}, "sites": [["U", "1a", 0, 0, 0], ["Sb", "1f", 0, 0.5, 0.5], ["S", "2m", 0.2433, 0, 0.3187], ["S", "2n", 0.241, 0.5, 0.8435]], "relaxed_in": "r²SCAN+rVV10", "starting_structure": "a calculated one from the Alexandria database"}, "ground_state": {"method": "r²SCAN+rVV10", "program": "dft", "energy_above_hull_meV_per_atom": 75}, "notes_on_the_results": {"notes": ["By their coarse meshes of k-points, the list's energies can be several meV off.", "Spins are opposed in all of the U–U pairs at 3.97 Å. The spins form alternating (011) layers, 3.4 Å apart.", "This is the lowest state found from 13 collinear starts. The list's distances and energies, per U, are from rougher runs with fewer k-points, on the structure relaxed from parallel spins. With the two compared states relaxed and with the full k-points, this state lies 7.1 meV per U below parallel spins. The list leaves out further states, from −1.7 up."]}}